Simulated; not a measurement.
{"formula": "Zn(NH3)CO3", "space_group": "Pna2_1", "property": "point defect", "of": {"defect": "Zn vacancy"}, "method": {"name": "r²SCAN+rVV10 supercell at one k-point, searched from several starting structures in PBEsol, corrected for its size, and set against HSE06's band edges", "program": "VASP 6.6.1, with our DFT code for the band edges and the permittivity, and pydefect 0.10.1 for the correction"}, "notes": ["Charges from +2 to −2 were calculated, in a supercell of 72 atoms whose images lie 9.2 Å apart. There, at one mean-value k-point, away from Γ, VASP relaxed 37 defect structures with PBEsol, and then, with r²SCAN+rVV10, the best at each charge that the defect held. A relaxation stops, often at its first step in the second functional, once it is predicted to gain under 4 meV more in the first or 8 meV in the second, and that gain is counted. One that runs out of steps may have up to 50 meV left. The size correction (after Kumagai and Oba) uses a static permittivity of 4.5 to 5.2 by axis.", "Only the nearest neighbours are listed, so longer bonds may be left out.", "The remaining notes are on the crystal's structure and ground state.", "The gap in r²SCAN+rVV10 is typically 20 to 30% too narrow, by our tests."], "caution": "Some of these results are doubtful; see the notes after them.", "values": {"stable_charges": null, "transition_levels": null, "formation_energy_with_fermi_level_at_valence_band_top_eV": null, "formation_energy_with_fermi_level_in_mid_gap_eV": null}, "structure": {"cell": {"a": 9.197, "b": 7.544, "c": 5.256}, "sites": [["Zn", "4a", 0.1426, 0.1825, 0], ["C", "4a", 0.122, 0.8616, 0.2578], ["O", "4a", 0.0148, 0.1065, 0.7241], ["O", "4a", 0.1606, 0.7188, 0.3731], ["O", "4a", 0.218, 0.9687, 0.1745], ["N", "4a", 0.0607, 0.3455, 0.2605], ["H", "4a", 0.0446, 0.6304, 0.7112], ["H", "4a", 0.0612, 0.2818, 0.4321], ["H", "4a", 0.11, 0.4654, 0.2861]], "relaxed_in": "r²SCAN+rVV10", "starting_structure": "a calculated one from the Materials Project"}, "ground_state": {"method": "r²SCAN+rVV10", "program": "our DFT code", "energy_above_hull_meV_per_atom": 3, "magnetic_order": "none"}, "notes_on_the_results": {"notes": ["The band edges are HSE06's, by our DFT code, 5.8 eV apart. Aligned by the mean electrostatic potential, HSE06's valence-band top lies 0.92 eV below r²SCAN+rVV10's, and its conduction-band bottom 0.55 eV above r²SCAN+rVV10's, whose gap is 4.33 eV with the supercell's settings. Unless it is said below, a deep level stays put while those edges move, so its depth changes by that edge's shift.", "The defect's levels aren't settled, since at a charge of +2 the whole cell rearranged. Started from the same rearrangement, the perfect supercell gains nothing that matters in PBEsol, so the rearrangement is the defect's own, and reaches too far for this cell.", "The study goes on without counting those runs of the defect, so none of the numbers below is settled. That leaves no calculated state at a charge of +2, though one there may be stable. It may lie far lower, so any formation energy below may be far too high, and any charge beyond those that were calculated is a guess. As the Fermi level rises through the gap, the defect's charge goes from +1 to 0, then −1, then −2. (+1/0) lies 0.49 eV above the valence-band top and 5.31 eV below the conduction-band bottom. (0/−1) lies 3.02 eV above the valence-band top and 2.78 eV below the conduction-band bottom. (−1/−2) lies 3.43 eV above the valence-band top and 2.37 eV below the conduction-band bottom.", "At a charge of −2, one H atom nearby moves 1.2 Å towards the site, and then has 1 N at 1.02 Å, while one other H atom moves 0.6 Å towards the site. At a charge of −1, with one unpaired electron and 91% of the atoms' spin on one N and one O, one H atom nearby moves 1.7 Å towards the site, and then has 1 N at 1.05 Å, while 2 other H atoms move 1.0 to 1.4 Å towards the site. At a charge of 0, one H atom nearby moves 2.4 Å, into the empty site, and then has 1 N at 1.08 Å, while one other H atom moves 1.9 Å towards the site, and one N and one O have formed a bond of 1.43 Å. At a charge of +1, with one unpaired electron and 74% of the atoms' spin on four O, one H atom nearby moves 1.9 Å, into the empty site, and then has 1 N at 1.04 Å, while one other H atom moves 1.5 Å, and one N and one O have formed a bond of 1.42 Å.", "Formation energy, not settled: 3.43 eV with the Fermi level in mid-gap (2.93 eV at the valence-band top and −1.73 eV at the conduction-band bottom), with a chemical potential, counted from the element at 0 K, of −0.94 eV for Zn, in equilibrium with elemental C, solid ZnO from the Materials Project, solid ZnCO₃ from the Materials Project, solid NH₄CH₂O₂N from the Materials Project and solid (NH₄)₂CO₃·H₂O from OQMD. By these energies the crystal can't form from H₂, N₂ and O₂ at 1000 K and 1 bar (−0.71 eV for H, −1.03 eV for N and −1.10 eV for O), so, of the growths that its competing phases allow, the one that needs the least of those gases is taken, whether or not it is the best. Where the energy is below zero, the defect would form until it had moved the Fermi level. These energies put the crystal 3 meV per atom above its competing phases of other formulas, which is within the functional's error, so it is taken as level with them, which narrows the chemical potentials' range or fixes them.", "At a charge of −1 the defect can capture a hole from the valence-band top, which frees 3.02 eV. Its luminescence isn't settled, since its levels aren't, so these numbers are only for information. The atoms then move, by 10.8 amu^½ Å in mass-weighted distance, and give 2.54 eV to phonons, so the emission peaks at 0.48 eV. Of that relaxation, 0.31 eV is the correction for the cell's size, mostly for the ions' polarisation beyond it. The motion and its forces are only those within the cell. By the forces that set off that motion, the phonons' mean energy is 23 meV, and so the Huang–Rhys factor is 113. That makes the band 0.56 eV wide at half its height in the cold, and 0.88 eV at 300 K. The two states' parabolas cross 0.02 eV up, which is the classical barrier to capture without light. Any error in HSE06's gap passes into these energies.", "At a charge of +2, 0 and −2 at least one starting structure didn't settle, or rearranged the whole cell, and is left out. At a charge of 0 or above, the vacancy's holes can bond the anions around it in many ways. So further starting structures brought those anions together, or moved one towards the empty site. The most promising new structures, if any, were also relaxed in r²SCAN+rVV10, and count where it finds them clearly lower. A still lower one isn't ruled out. (+1/0) lies inside r²SCAN+rVV10's own valence band, and is in the gap only if it really stays put while that edge moves to HSE06's.", "These further numbers aren't settled. A state at a charge of +2 isn't counted, since the whole cell rearranged. If it is counted, then by r²SCAN+rVV10's own states, at +2, +1, 0, −1 and −2, the uncounted state at a charge of +2 misses being stable by 1.59 eV."], "on_the_method": {"known_error": "This sort of defect wasn't checked systematically, but donors' levels deeper than 0.1 eV were 0.4 eV from measured ones on average, and anion vacancies' 0.6 eV; formation energies were 0.5 eV off for Schottky and Frenkel pairs, nearly all in halides, and a like calculation of neutral oxygen vacancies was 0.8 eV off."}}, "run_times": {"this_property": ["Our DFT code, r²SCAN single point (36 atoms, 45 k-points): 16 s on 4 vCPUs (AMD EPYC).", "Our DFT code, r²SCAN single point (36 atoms, 120 k-points): 16 s on 16 vCPUs (AMD EPYC).", "Our DFT code, r²SCAN single point with band energies (36 atoms, 45 k-points, bands at 54 k-points): 19 s on 16 vCPUs (AMD EPYC).", "Our DFT code, r²SCAN single point with band energies (36 atoms, 45 k-points, bands at 4 k-points): 25 s on 4 vCPUs (AMD EPYC).", "Our DFT code, HSE06 single point (36 atoms, 18 k-points): 58 s on 16 vCPUs (AMD EPYC).", "Our DFT code, r²SCAN single point with band energies (36 atoms, 64 k-points, bands at 4 k-points): 11 s on 16 vCPUs (AMD EPYC).", "Our DFT code, r²SCAN DFPT Γ-point phonons, permittivity and Born charges with their ground state (36 atoms, 45 k-points, further k-points of its own for the field's response): 84 s on 16 vCPUs (AMD EPYC).", "pydefect, finite-size charge corrections, 35 runs: 2 to 3 s each on 4 vCPUs, summing to 87 s.", "Its runs, timed or not, include those on the perfect crystal, and any on an element, but not those behind its hull of competing phases."]}}